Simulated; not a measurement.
{"formula": "MnCoGe", "space_group": "P-62m", "property": "electric field gradients and quadrupole couplings", "method": {"name": "r²SCAN", "program": "dft", "known_error": "In our tests on 74 crystals, none a known magnet or with a U, 83 quadrupole couplings lay typically 10% from the measured ones, but small ones can be far off, and in four salts with nearly degenerate d orbitals Fe's Mössbauer splittings were mostly 1.6 to 3 times too large."}, "notes": ["The gradients are for atoms at rest. Vzz is the tensor's principal value of largest size. A coupling is the size of eQVzz/h, for the isotope's tabulated quadrupole moment Q (Stone, IAEA, INDC(NDS)-0833, 2021). A site's number counts its element's sites in the structure's order.", "The gradients are those of the magnetic state, whose order, uneven filling of the orbitals or slight distortion can give a site a gradient or an asymmetry that the structure's symmetry forbids. Where it makes a site's atoms differ, the largest is given. An NQR line leaves out the hyperfine field of that order, which would split it.", "The remaining notes are on the crystal's structure and ground state.", "r²SCAN puts the magnetic metals Cr, Fe and Co too low in energy beside many of their compounds, so one that has been made can seem unstable, most of all where that element is among its competing phases.", "r²SCAN can give a metal moments that are too large, or that the real one lacks, and can choose the wrong order.", "r²SCAN's large moments on Mn made several metals' volumes over 5% too large in our tests."], "caution": "Some of these results are doubtful; see the notes after them.", "values": {"sites": {"Mn": {"Vzz_1e21_V_per_m2": -1.34, "asymmetry": 0.86, "isotope": "55Mn", "quadrupole_coupling_size_MHz": 10.7, "highest_NQR_line_MHz": 2.88}, "Co1": {"Vzz_1e21_V_per_m2": 8.15, "asymmetry": 0.0, "Vzz_axis": "along c", "isotope": "59Co", "quadrupole_coupling_size_MHz": 82.8, "highest_NQR_line_MHz": 17.7}, "Co2": {"Vzz_1e21_V_per_m2": 1.8, "asymmetry": 0.0, "Vzz_axis": "along c", "isotope": "59Co", "quadrupole_coupling_size_MHz": 18.3, "highest_NQR_line_MHz": 3.92}, "Ge": {"Vzz_1e21_V_per_m2": 10.4, "asymmetry": 0.1, "isotope": "73Ge", "quadrupole_coupling_size_MHz": 49.2, "highest_NQR_line_MHz": 8.19}}}, "structure": {"cell": {"a": 6.737, "c": 2.899}, "sites": [["Mn", "3f", 0.3791, 0, 0], ["Co", "1a", 0, 0, 0], ["Co", "2d", "1/3", "2/3", 0.5], ["Ge", "3g", 0.7103, 0, 0.5]], "relaxed_in": "r²SCAN", "starting_structure": "a calculated one from the Alexandria database"}, "ground_state": {"method": "r²SCAN", "program": "dft", "energy_above_hull_meV_per_atom": 83, "magnetic_order": "ferromagnetic"}, "notes_on_the_results": {"notes": ["By Löwdin's projections, Co1's d orbitals hold 8.02 electrons, and dxy + dx²−y² − (dxz + dyz)/2 − dz² is +0.16, with z along the axis of Vzz; Co2's d orbitals hold 7.99 electrons, and dxy + dx²−y² − (dxz + dyz)/2 − dz² is +0.02, with z along the axis of Vzz. These counts move charge from anions to cations, so they compare only between sites with like neighbours, and to about 0.03 electron. A positive imbalance makes Vzz more positive, but uneven p orbitals, which aren't counted, often outweigh it.", "At Mn and Ge, a coarser mesh of k-points may change the gradient by up to a quarter, or by 0.04 × 10²¹ V/m² where it is small.", "Where the asymmetry is near 1, Vzz's sign and axis say little.", "The remaining notes are on the crystal's structure and ground state.", "The crystal lies 83 meV per atom above another structure of this formula, one built by analogy with a form of MnRhGe, in space group Ima2.", "Another structure of this formula, one from the Materials Project in space group Pnma, lies 62 meV per atom below the crystal."]}, "run_times": {"this_property": ["r²SCAN single point with electric field gradients, 2 runs (9 atoms, spin-polarised): 1.8 min (2,200 k-points) and 2.1 min (4,032 k-points) on 16 vCPUs (Intel Xeon).", "r²SCAN single point (9 atoms, 1,088 k-points, spin-polarised): 4.2 min on 4 vCPUs (Intel Xeon).", "Together these used 80 vCPU-minutes."]}}